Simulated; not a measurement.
{"formula": "C7H14Br2O3", "space_group": "Pmn2_1", "property": "Bader charges", "method": {"name": "r²SCAN+rVV10, with Bader's analysis of the density", "program": "our DFT code", "known_error": "In our tests on over 100 crystals, our DFT code's and VASP's mean charges of an element differed by 0.01 e in the median, and by about 0.3 e at most, in perchlorates, where our DFT code's match a calculation with all the electrons."}, "notes": ["Sites are numbered by element in the order of the structure's list, and are given only where an element's atoms differ by 0.05 e or more.", "A Bader charge is not an oxidation state: in a salt it's usually smaller, and in an alloy it also counts how the atoms share the space.", "Our own script averages the atoms' charges, and gives any maximum of the density on a bond between two like atoms of a non-metal or metalloid to those atoms.", "The remaining notes are on the crystal's structure and ground state.", "In a crystal of molecules, the gap in r²SCAN+rVV10 was typically 35 to 45% narrower than by G₀W₀ in our tests."], "structure": {"cell": {"a": 11.756, "b": 10.492, "c": 4.285}, "sites": [["C", "2a", 0, 0.0495, 0], ["C", "2a", 0, 0.5922, 0.3456], ["C", "2a", 0, 0.7276, 0.2339], ["C", "4b", 0.099, 0.4016, 0.3442], ["C", "4b", 0.2036, 0.3351, 0.2291], ["H", "2a", 0, -0.0192, 0.1881], ["H", "2a", 0, 0.1478, 0.0791], ["H", "2a", 0, 0.5859, 0.6026], ["H", "2a", 0, 0.7312, -0.0206], ["H", "4b", 0.0757, 0.7762, 0.3211], ["H", "4b", 0.0946, 0.4042, 0.601], ["H", "4b", 0.2066, 0.3354, -0.0253], ["H", "4b", 0.2041, 0.2368, 0.3123], ["H", "4b", 0.2213, 0.6162, 0.8193], ["O", "2a", 0, 0.3378, 0.234], ["O", "4b", 0.0984, 0.5291, 0.2339], ["Br", "4b", 0.1369, 0.0218, 0.7568]], "relaxed_in": "r²SCAN+rVV10", "starting_structure": "a measured one from the Crystallography Open Database"}, "values": {"mean_charges_e": {"C": 0.4, "H": 0.05, "O": -1.13, "Br": -0.1}, "charges_of_unlike_sites_e": {"C1": -0.1, "C2": 1.0, "C3": -0.02, "C4": 0.98, "C5": -0.02, "H1": 0.12, "H2": 0.19, "H3": 0.03, "H4": 0.03, "H5": 0.04, "H6": 0.04, "H7": 0.03, "H8": 0.03, "H9": 0.06}, "mean_basin_volumes_Å3": {"C": 8.1, "H": 6.7, "O": 13.7, "Br": 35.7}}, "ground_state": {"method": "r²SCAN+rVV10", "program": "our DFT code", "energy_above_hull_meV_per_atom": 183, "magnetic_order": "none"}, "notes_on_the_results": {"notes": ["The remaining notes are on the crystal's structure and ground state.", "Its volume ends 8% smaller than in the measured structure from which it began. The calculation leaves out thermal and zero-point expansion."]}, "run_times": {"this_property": ["Our DFT code, r²SCAN+rVV10 single point with Bader charges (52 atoms, 84 k-points): 28 s on 16 vCPUs (Intel Xeon)."]}}